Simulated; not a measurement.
{"formula": "Co3MnO8", "space_group": "P6_3mc", "property": "Bader charges", "method": {"name": "r²SCAN+U (U = 2.3 eV on Co and 1.7 eV on Mn), with Bader's analysis of the density", "program": "our DFT code", "known_error": "In our tests on over 100 crystals, our DFT code's and VASP's mean charges of an element differed by 0.01 e in the median, and by about 0.3 e at most, in perchlorates, where our DFT code's match a calculation with all the electrons."}, "notes": ["Sites are numbered by element in the order of the structure's list, and are given only where an element's atoms differ by 0.05 e or more.", "A Bader charge is not an oxidation state: in a salt it's usually smaller, and in an alloy it also counts how the atoms share the space.", "Our own script averages the atoms' charges, and gives any maximum of the density on a bond between two like atoms of a non-metal or metalloid to those atoms.", "The remaining notes are on the crystal's structure and ground state.", "In our tests on oxides, the gap in r²SCAN with a U missed measured ones by 0.5 eV on average, and was about as often too wide as too narrow.", "r²SCAN+U can choose the wrong magnetic order, or give one to a crystal that really has none."], "values": {"mean_charges_e": {"Co": 1.68, "Mn": 2.02, "O": -0.88}, "charges_of_unlike_sites_e": {"O1": -0.85, "O2": -0.86, "O3": -0.93, "O4": -0.85}, "mean_basin_volumes_Å3": {"Co": 6.6, "Mn": 6.8, "O": 11.0}}, "structure": {"cell": {"a": 5.559, "c": 8.557}, "sites": [["Co", "6c", 0.1673, 0.8327, 0], ["Mn", "2b", "1/3", "2/3", 0.2747], ["O", "2a", 0, 0, 0.1122], ["O", "2b", "1/3", "2/3", 0.8881], ["O", "6c", 0.1651, 0.8349, 0.3943], ["O", "6c", 0.4808, 0.5192, 0.1285]], "relaxed_in": "r²SCAN+U (U = 2.3 eV on Co and 1.7 eV on Mn)", "starting_structure": "a calculated one from the Materials Project"}, "ground_state": {"method": "r²SCAN+U", "program": "our DFT code", "energy_above_hull_meV_per_atom": 153, "magnetic_order": "antiferromagnetic"}, "run_times": {"this_property": ["Our DFT code, r²SCAN+U single point with Bader charges (24 atoms, 245 k-points, spin-polarised): 58 s on 16 vCPUs (AMD EPYC)."]}}